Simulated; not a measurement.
{"formula": "C15H12F2O2", "space_group": "P-1", "property": "spin–orbit splittings at the band edges", "method": {"name": "r²SCAN with spin–orbit coupling", "program": "dft", "known_error": "In our tests on 11 semiconductors with no atom heavier than tellurium, r²SCAN's split-off energies were typically 5% under the measured ones (in Carrier and Wei, arXiv:cond-mat/0403409), while its gaps are usually too narrow, and its spin splittings have had only one test against measurement (Sakano et al., arXiv:1205.3005)."}, "notes": ["The bands, and so the gap, were made self-consistent with spin–orbit coupling, with no atom moved.", "The crystal has an inversion, which with time reversal keeps every level twofold, so no band's spins are split.", "Coordinates of k are in the reciprocal axes of the conventional cell.", "The remaining notes are on the crystal's structure and ground state.", "In a crystal of molecules, the gap in r²SCAN+rVV10 was typically 35 to 45% narrower than by G₀W₀ in our tests."], "structure": {"cell": {"a": 6.957, "b": 7.848, "c": 11.329, "alpha": 89.79, "beta": 105.09, "gamma": 97.78}, "sites": [["C", "2i", 0.0973, 0.1284, 0.3072], ["C", "2i", 0.0868, 0.7473, 0.5297], ["C", "2i", 0.1095, 0.2199, 0.5142], ["C", "2i", 0.0988, 0.8345, 0.7333], ["C", "2i", 0.1547, 0.3358, 0.8578], ["C", "2i", 0.1965, 0.1578, 0.4296], ["C", "2i", 0.1934, 0.7729, 0.651], ["C", "2i", 0.2027, 0.8528, 0.8669], ["C", "2i", 0.2331, 0.3305, 0.9939], ["C", "2i", 0.2844, 0.6606, 0.0308], ["C", "2i", 0.2927, 0.4909, 0.0723], ["C", "2i", 0.3409, 0.8001, 0.1152], ["C", "2i", 0.3588, 0.4694, 0.1985], ["C", "2i", 0.405, 0.7726, 0.2394], ["C", "2i", 0.4147, 0.6064, 0.2821], ["H", "2i", 0.0243, 0.4044, 0.8324], ["H", "2i", 0.1153, 0.2045, 0.8201], ["H", "2i", 0.1152, 0.9165, 0.9161], ["H", "2i", 0.1726, 0.0823, 0.2437], ["H", "2i", 0.1893, 0.2412, 0.6097], ["H", "2i", 0.2685, 0.407, 0.819], ["H", "2i", 0.3457, 0.7431, 0.6805], ["H", "2i", 0.3535, 0.9259, 0.8844], ["H", "2i", 0.3305, 0.9297, 0.084], ["H", "2i", 0.362, 0.3386, 0.2283], ["H", "2i", 0.4466, 0.8817, 0.3039], ["H", "2i", 0.4625, 0.5849, 0.3791], ["O", "2i", 0.2196, 0.681, 0.9095], ["O", "2i", 0.2486, 0.1912, 0.0429], ["F", "2i", 0.176, 0.6873, 0.4496], ["F", "2i", 0.3885, 0.127, 0.4677]], "relaxed_in": "r²SCAN+rVV10", "starting_structure": "a measured one from the Crystallography Open Database"}, "values": {"r²SCAN_gap_without_the_coupling_eV": 3.24, "r²SCAN_gap_with_the_coupling_eV": 3.24, "valence_top_at": "zone-boundary point k = (0.5, 0, 0)", "conduction_bottom_at": "near k = (−0.38, 0.04, 0.19)", "valence_spin_splitting_meV": 0, "valence_spin_splitting_coefficient_α_eV_Å": 0, "conduction_spin_splitting_meV": 0, "conduction_spin_splitting_coefficient_α_eV_Å": 0}, "ground_state": {"method": "r²SCAN+rVV10", "program": "dft", "energy_above_hull_meV_per_atom": 246, "magnetic_order": "none"}, "notes_on_the_results": {"notes": ["Without the coupling, neither edge is a threefold level that lies clear of the other bands, so no split-off energy is given.", "The remaining notes are on the crystal's structure and ground state.", "Its volume ends 8% smaller than in the measured structure from which it began. The calculation leaves out thermal and zero-point expansion."]}, "run_times": {"this_property": ["r²SCAN single point, 2 runs (62 atoms): 5 s (18 k-points) and 12 s (72 k-points) on 16 vCPUs (AMD EPYC).", "r²SCAN single point with band energies, 2 runs (62 atoms, 18 k-points): 12 s (bands at 54 k-points) and 13 s (bands at 27 k-points) on 16 vCPUs.", "r²SCAN+SOC single point with band energies (62 atoms, 18 k-points, with a search for the band edges over many further k-points): 24 s on 16 vCPUs (AMD EPYC).", "Together these used 18 vCPU-minutes."]}}